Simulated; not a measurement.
{"formula": "YCo2Ga2", "space_group": "P4/nmm", "property": "magnetic moments under pressure", "method": {"name": "r²SCAN, from cells of slightly less and more volume with the shape and atoms relaxed, at 0 K", "program": "dft", "known_error": "In our tests of r²SCAN on three strongly magnetic metals, the net moment's fall with pressure was within 12% of the measured one in two of them, but three times too small in YFe₂, and in 29 crystals whose d ln m/d ln V was 1 or more, another meta-GGA found no magnetic order in half, and typically differed by a factor of two in the rest."}, "notes": ["The remaining notes are on the crystal's structure and ground state.", "r²SCAN puts the magnetic metals Cr, Fe and Co too low in energy beside many of their compounds, so one that has been made can seem unstable, most of all where that element is among its competing phases.", "r²SCAN can give a metal moments that are too large, or that the real one lacks, and can choose the wrong order."], "caution": "Some of these results are doubtful; see the notes after them.", "structure": {"origin_choice": 2, "cell": {"a": 4.115, "c": 9.441}, "sites": [["Y", "2c", 0.25, 0.25, 0.2389], ["Co", "2a", 0.75, 0.25, 0], ["Co", "2c", 0.25, 0.25, 0.6267], ["Ga", "2b", 0.75, 0.25, 0.5], ["Ga", "2c", 0.25, 0.25, 0.8746]], "relaxed_in": "r²SCAN", "starting_structure": "a calculated one from the Alexandria database"}, "values": {"log_moment_slope_with_log_volume": 6.99, "hydrostatic_bulk_modulus_GPa": 98.2}, "ground_state": {"method": "r²SCAN", "program": "dft", "energy_above_hull_meV_per_atom": 146, "magnetic_order": "antiferromagnetic"}, "notes_on_the_results": {"notes": ["With 2% less and more volume (steps of 0.02 in ln V), and the shape and atoms relaxed, in the same magnetic order, the pressure changes by +2.10 and −1.83 GPa, which is a bulk modulus of 98.2 GPa. Each 1% of volume changes a by 0.47% and c by 0.06%.", "The integral of the spin density's size, which is 0.28 μB per atom, changes by −14.73% when squeezed and by +13.23% when stretched, so d ln m/d ln V is 6.99.", "Its elastic constants didn't settle whether the structure is mechanically stable, and these results are for it with its symmetry kept.", "The remaining notes are on the crystal's structure and ground state.", "Another structure of this formula, one from OQMD in space group I4/mmm, lies 52 meV per atom below the crystal."]}, "run_times": {"this_property": ["r²SCAN relaxation in a fixed cell, 5 runs (10 atoms, 576 k-points, spin-polarised): from 58 s (3 steps) to 84 s (4 steps) on 16 vCPUs (Intel Xeon), summing to 6.2 min."]}}